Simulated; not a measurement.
{"series": "acac* + HI* → Hacac* + I* (Hacac is acetylacetone (enol), C5H8O2) (acac is acetylacetonate, C5H7O2), on the clean faces of conductors", "what_changes": "the face", "about": "These values are gathered from the members' own records, and the series may have further members that aren't given here. A pair of members is compared in the methods that have both. The methods disagree on it if two put it in opposite orders, each by more than any stated margin, and it's otherwise too close to tell if one is within that margin. Signs are counted likewise. A percentage is null where the mean size is within the margin. Agreement between methods doesn't show that they're right.", "quantities": [{"quantity": "the reaction's energy, in eV", "methods_and_checks": ["Plane-wave PAW DFT. rev-vdW-DF2 made the structures and vibrations, from starts that learned potentials proposed, and r²SCAN+rVV10, optB88-vdW and RPBE are single points on those structures. optB88-vdW is close kin to rev-vdW-DF2, so their agreement shows little, and RPBE has no dispersion, so it binds large fragments too weakly. A star marks what is adsorbed. Each fragment is alone in its cell on a clean face, where a film that grows is crowded and rough. Energies are electronic, with no zero-point energy unless they say so. Against 9 binding energies of H, O and small molecules on Ru, Rh and Ir, derived from measurements, the mean absolute error was 0.33 eV (29% of the mean size) in rev-vdW-DF2, 0.49 (43%) in r²SCAN+rVV10, 0.33 (29%) in optB88-vdW and 0.29 (25%) in RPBE. In rev-vdW-DF2, all of them were too strong. RPBE's error is mostly that of NH₃ and two alkanes, which it binds too weakly or not at all. In rev-vdW-DF2, 7 differences between them of over 0.2 eV (0.61 on average) were 25% off, and 100% had the right sign. So rev-vdW-DF2 missed our pass mark (0.2 eV and 25%, with differences under 50% off and 85% right in sign). Trends between faces are barely tested. No measured case had a halogen, a precursor or a large ligand, or was on Mo or a compound."], "members": [{"member": "Co(0001)", "rev-vdW-DF2": -1.39, "r²SCAN+rVV10": -1.3, "optB88-vdW": -1.37, "RPBE": -1.39}, {"member": "Cu(111)", "rev-vdW-DF2": -1.69, "r²SCAN+rVV10": -1.65, "optB88-vdW": -1.64, "RPBE": -1.85}, {"member": "Ir(111)", "rev-vdW-DF2": -1.68, "r²SCAN+rVV10": -1.89, "optB88-vdW": -1.6, "RPBE": -1.48}, {"member": "Mo(110)", "rev-vdW-DF2": -1.21, "r²SCAN+rVV10": -1.38, "optB88-vdW": -1.08, "RPBE": -1.11}, {"member": "Ni(111)", "rev-vdW-DF2": -1.53, "r²SCAN+rVV10": -1.55, "optB88-vdW": -1.51, "RPBE": -1.61}, {"member": "Pt(111)", "rev-vdW-DF2": -1.89, "r²SCAN+rVV10": -2.07, "optB88-vdW": -1.79, "RPBE": -1.66}, {"member": "Rh(111)", "rev-vdW-DF2": -1.92, "r²SCAN+rVV10": -2.09, "optB88-vdW": -1.82, "RPBE": -1.77}, {"member": "Ru(0001)", "rev-vdW-DF2": -1.83, "r²SCAN+rVV10": -1.97, "optB88-vdW": -1.77, "RPBE": -1.76}], "agreement": {"margin": 0.05, "all methods but RPBE": {"on_each_member's_sign": {"agree": 8, "disagree": 0}, "on_each_pair's_order": {"agree": 23, "disagree": 1, "too_close_to_tell": 4}}, "all methods": {"on_each_member's_sign": {"agree": 8, "disagree": 0}, "on_each_pair's_order": {"agree": 18, "disagree": 7, "too_close_to_tell": 3}}, "r²SCAN+rVV10 against rev-vdW-DF2": {"on_each_member's_sign": {"agree": 8, "disagree": 0}, "on_each_pair's_order": {"agree": 25, "disagree": 1, "too_close_to_tell": 2}, "mean_difference": -0.095, "mean_absolute_difference_as_percent_of_the_mean_size": 7.8, "mean_absolute_difference_in_changes_between_members_as_percent_of_their_mean_size": 43.9}, "optB88-vdW against rev-vdW-DF2": {"on_each_member's_sign": {"agree": 8, "disagree": 0}, "on_each_pair's_order": {"agree": 24, "disagree": 0, "too_close_to_tell": 4}, "mean_difference": 0.07, "mean_absolute_difference_as_percent_of_the_mean_size": 4.3, "mean_absolute_difference_in_changes_between_members_as_percent_of_their_mean_size": 16.0}, "RPBE against rev-vdW-DF2": {"on_each_member's_sign": {"agree": 8, "disagree": 0}, "on_each_pair's_order": {"agree": 19, "disagree": 5, "too_close_to_tell": 4}, "mean_difference": 0.0637, "mean_absolute_difference_as_percent_of_the_mean_size": 7.5, "mean_absolute_difference_in_changes_between_members_as_percent_of_their_mean_size": 55.0}}}, {"quantity": "the barrier, as the rise from the reactants to the highest of them, the top and the products, in eV", "methods_and_checks": ["Plane-wave PAW DFT. rev-vdW-DF2 made the structures and vibrations, from starts that learned potentials proposed, and r²SCAN+rVV10, optB88-vdW and RPBE are single points on those structures. optB88-vdW is close kin to rev-vdW-DF2, so their agreement shows little, and RPBE has no dispersion, so it binds large fragments too weakly. A star marks what is adsorbed. Each fragment is alone in its cell on a clean face, where a film that grows is crowded and rough. Energies are electronic, with no zero-point energy unless they say so. Against 15 barriers of small molecules on Ru, Rh, Ir and NiAl, derived from measurements (three are those of functionals that match molecular beams, one of them RPBE), the mean absolute error was 0.41 eV (46% of the mean size) in rev-vdW-DF2, 0.50 (55%) in r²SCAN+rVV10, 0.35 (39%) in optB88-vdW and 0.16 (18%) in RPBE. On average rev-vdW-DF2 put the 7 from the gas 0.56 eV (77%) too low, the 5 splittings on the surface 0.29 eV (31%) too low and the 3 recombinations 0.28 eV (22%) too high. In rev-vdW-DF2, 29 differences between them of over 0.2 eV (0.87 on average) were 58% off, and 86% had the right sign. So rev-vdW-DF2 missed our pass mark (0.2 eV and 25%, with differences under 50% off and 85% right in sign). RPBE met it. Trends between faces are barely tested. No measured case had a halogen, a precursor or a large ligand, or was on Mo or a silicide."]}]}